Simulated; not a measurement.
{"material": "amorphous Ba₀.₈Y₀.₂O₁.₁ on GaN", "family": "amorphous insulators on GaN and silicon carbide", "design": {"channel": "GaN", "host": "Ba", "guest": "Y", "share": 0.2, "nitrogen": 0}, "what": "one periodic stack of amorphous Ba₀.₈Y₀.₂O₁.₁ and GaN(0001), with two interfaces", "formula": "Ba40Ga120Y10H18N120O64", "method": "Quenched from the melt with the learned potential PET-MAD, and partly relaxed in r²SCAN with the channel's inner planes held. The barriers use this stack's line-up, HSE06 edges for the channel, and dielectric-dependent PBE0 edges for the vibrating glass. The channel is two mirrored halves, whose backs are capped with hydrogen and face each other across a gap.", "check_against_measurements": {"summary": "Barriers for holes were compared with 18 photoemission values from three groups, mostly of simple oxides on GaN. A change of insulator within one group's values was 0.63 eV off, against 1.03 eV for predicting no change, but among the metal oxides alone it was hardly better than predicting no change. Barriers for electrons failed the same check (1.6 eV off, no better than no change), and oxynitrides, the interface's own dipole and the other properties are unchecked.", "properties": {"barrier for holes": {"bar": "missed, with an error in a change of 0.63 eV, where 0.5 was allowed and predicting no change gives 1.03", "least_change_taken_as_resolved": "0.65 eV"}}, "failed": {"barrier for electrons": "an error in a change of 1.63 eV, against a bar of 0.50 and 1.60 for predicting no change"}}, "known_limit": "Against 12 measured cases on GaN and SiC, ten of this method's conduction edges were within about 0.8 eV, as often high as low. MgO's was about 3 eV too low, and that of an oxide of Al and Ti 1.5 eV too high. So a change in the barrier for electrons between insulators was no better than predicting none.", "caveats": ["By our own rule, a cell is partly crystallised if its cations' strongest Bragg peak is over half a perfect crystal's. Glassy ones have 0.15 to 0.4 of it, and some lie between.", "The hybrid's gaps of these glasses can miss those of real films by about 2 eV either way. Silica's is 9.9 eV against a measured 8.9 (Afanas'ev and Stesmans, 2000), and MgO's barriers on GaN are 2.3 eV for holes and 0.1 for electrons, against a measured 1.2 and 2.8 (Supardan and colleagues, 2019)."], "quench_ps": 13.8, "partly_crystallised": false, "strongest_bragg_peak_of_the_cations": 0.291, "barriers_ev": {"electrons": 1.328, "holes": -0.383}, "r2scan_gap_at_one_k_point_ev": 1.221, "largest_force_left_ev_angstrom": 0.297, "structure_from_learned_potential": {"lattice_angstrom": [[9.567, 5.524, 0.0], [-9.567, 5.524, 0.0], [0.0, 0.0, 56.647]], "sites_fractional": [["Ga", 0.9927, 0.5007, 0.498], ["Ga", 0.1658, 0.8323, 0.4877], ["Ga", 0.0151, 0.0031, 0.4979], ["Ga", 0.1674, 0.346, 0.4973], ["Ga", 0.3403, 0.6886, 0.4946], ["Ga", 0.333, 0.1714, 0.4884], ["Ga", 0.4974, 0.5037, 0.4978], ["Ga", 0.6748, 0.8334, 0.4878], ["Ga", 0.4904, 0.9814, 0.4954], ["Ga", 0.655, 0.3215, 0.4975], ["Ga", 0.8314, 0.6677, 0.4968], ["Ga", 0.8271, 0.1571, 0.4985], ["N", 0.1641, 0.6643, 0.4833], ["N", 0.3342, 0.0023, 0.4835], ["N", 0.1675, 0.1756, 0.4839], ["N", 0.3349, 0.5133, 0.4852], ["N", 0.5108, 0.8352, 0.4808], ["N", 0.4991, 0.3384, 0.4837], ["N", 0.6653, 0.6621, 0.4835], ["N", 0.8451, 0.0007, 0.4849], ["N", 0.6588, 0.1549, 0.4854], ["N", 0.8236, 0.4951, 0.4855], ["N", 0.9995, 0.8332, 0.4833], ["N", 0.992, 0.3313, 0.486], ["Ga", 0.1655, 0.6627, 0.4485], ["Ga", 0.3355, 0.001, 0.4477], ["Ga", 0.1643, 0.1682, 0.4491], ["Ga", 0.3339, 0.5012, 0.4504], ["Ga", 0.4999, 0.8332, 0.4473], ["Ga", 0.5032, 0.3369, 0.449], ["Ga", 0.6661, 0.6633, 0.4488], ["Ga", 0.8372, 0.0035, 0.4494], ["Ga", 0.6668, 0.1659, 0.4505], ["Ga", 0.8323, 0.4991, 0.4507], ["Ga", 0.9967, 0.8331, 0.4488], ["Ga", 0.9986, 0.3332, 0.4509], ["N", 0.0, 0.5, 0.4382], ["N", 0.1667, 0.8333, 0.4382], ["N", 0.0, 0.0, 0.4382], ["N", 0.1667, 0.3333, 0.4382], ["N", 0.3333, 0.6667, 0.4382], ["N", 0.3333, 0.1667, 0.4382], ["N", 0.5, 0.5, 0.4382], ["N", 0.6667, 0.8333, 0.4382], ["N", 0.5, 0.0, 0.4382], ["N", 0.6667, 0.3333, 0.4382], ["N", 0.8333, 0.6667, 0.4382], ["N", 0.8333, 0.1667, 0.4382], ["Ga", 0.0, 0.5, 0.4036], ["Ga", 0.1667, 0.8333, 0.4036], ["Ga", 0.0, 0.0, 0.4036], ["Ga", 0.1667, 0.3333, 0.4036], ["Ga", 0.3333, 0.6667, 0.4036], ["Ga", 0.3333, 0.1667, 0.4036], ["Ga", 0.5, 0.5, 0.4036], ["Ga", 0.6667, 0.8333, 0.4036], ["Ga", 0.5, 0.0, 0.4036], ["Ga", 0.6667, 0.3333, 0.4036], ["Ga", 0.8333, 0.6667, 0.4036], ["Ga", 0.8333, 0.1667, 0.4036], ["N", 0.1667, 0.6667, 0.3923], ["N", 0.3333, 1.0, 0.3923], ["N", 0.1667, 0.1667, 0.3923], ["N", 0.3333, 0.5, 0.3923], ["N", 0.5, 0.8333, 0.3923], ["N", 0.5, 0.3333, 0.3923], ["N", 0.6667, 0.6667, 0.3923], ["N", 0.8333, 1.0, 0.3923], ["N", 0.6667, 0.1667, 0.3923], ["N", 0.8333, 0.5, 0.3923], ["N", 0.0, 0.8333, 0.3923], ["N", 1.0, 0.3333, 0.3923], ["Ga", 0.1667, 0.6667, 0.3578], ["Ga", 0.3333, 1.0, 0.3578], ["Ga", 0.1667, 0.1667, 0.3578], ["Ga", 0.3333, 0.5, 0.3578], ["Ga", 0.5, 0.8333, 0.3578], ["Ga", 0.5, 0.3333, 0.3578], ["Ga", 0.6667, 0.6667, 0.3578], ["Ga", 0.8333, 1.0, 0.3578], ["Ga", 0.6667, 0.1667, 0.3578], ["Ga", 0.8333, 0.5, 0.3578], ["Ga", 0.0, 0.8333, 0.3578], ["Ga", 1.0, 0.3333, 0.3578], ["N", 0.0, 0.5, 0.3465], ["N", 0.1667, 0.8333, 0.3465], ["N", 0.0, 0.0, 0.3465], ["N", 0.1667, 0.3333, 0.3465], ["N", 0.3333, 0.6667, 0.3465], ["N", 0.3333, 0.1667, 0.3465], ["N", 0.5, 0.5, 0.3465], ["N", 0.6667, 0.8333, 0.3465], ["N", 0.5, 0.0, 0.3465], ["N", 0.6667, 0.3333, 0.3465], ["N", 0.8333, 0.6667, 0.3465], ["N", 0.8333, 0.1667, 0.3465], ["Ga", 0.0, 0.5, 0.3119], ["Ga", 0.1667, 0.8333, 0.3119], ["Ga", 0.0, 0.0, 0.3119], ["Ga", 0.1667, 0.3333, 0.3119], ["Ga", 0.3333, 0.6667, 0.3119], ["Ga", 0.3333, 0.1667, 0.3119], ["Ga", 0.5, 0.5, 0.3119], ["Ga", 0.6667, 0.8333, 0.3119], ["Ga", 0.5, 0.0, 0.3119], ["Ga", 0.6667, 0.3333, 0.3119], ["Ga", 0.8333, 0.6667, 0.3119], ["Ga", 0.8333, 0.1667, 0.3119], ["N", 0.1667, 0.6667, 0.3006], ["N", 0.3333, 1.0, 0.3006], ["N", 0.1667, 0.1667, 0.3006], ["N", 0.3333, 0.5, 0.3006], ["N", 0.5, 0.8333, 0.3006], ["N", 0.5, 0.3333, 0.3006], ["N", 0.6667, 0.6667, 0.3006], ["N", 0.8333, 1.0, 0.3006], ["N", 0.6667, 0.1667, 0.3006], ["N", 0.8333, 0.5, 0.3006], ["N", 0.0, 0.8333, 0.3006], ["N", 1.0, 0.3333, 0.3006], ["H", 0.3333, 1.0, 0.2826], ["H", 0.1667, 0.1667, 0.2826], ["H", 0.3333, 0.5, 0.2826], ["H", 0.5, 0.8333, 0.2826], ["H", 0.6667, 0.6667, 0.2826], ["H", 0.6667, 0.1667, 0.2826], ["H", 0.8333, 0.5, 0.2826], ["H", 0.0, 0.8333, 0.2826], ["H", 1.0, 0.3333, 0.2826], ["Ga", 0.9974, 0.5002, 0.9995], ["Ga", 0.169, 0.8304, 0.9974], ["Ga", 0.9934, 0.9946, 0.9975], ["Ga", 0.1691, 0.3439, 0.9974], ["Ga", 0.3458, 0.6677, 0.9991], ["Ga", 0.3307, 0.1692, 0.9976], ["Ga", 0.5032, 0.4979, 0.9975], ["Ga", 0.667, 0.8361, 0.0072], ["Ga", 0.5049, 0.0027, 0.0003], ["Ga", 0.6609, 0.3278, 0.0002], ["Ga", 0.8347, 0.6654, 0.0101], ["Ga", 0.8363, 0.1695, 0.0], ["N", 0.172, 0.666, 0.0097], ["N", 0.3321, 0.0006, 0.0098], ["N", 0.161, 0.1664, 0.0088], ["N", 0.3402, 0.4997, 0.0109], ["N", 0.5013, 0.836, 0.0129], ["N", 0.4964, 0.3317, 0.011], ["N", 0.6664, 0.6673, 0.0119], ["N", 0.8352, 0.0015, 0.012], ["N", 0.6692, 0.1669, 0.0121], ["N", 0.829, 0.4955, 0.0126], ["N", 0.0043, 0.8336, 0.0111], ["N", 0.0019, 0.3373, 0.0113], ["Ga", 0.1677, 0.6668, 0.0448], ["Ga", 0.3332, 0.001, 0.0448], ["Ga", 0.1669, 0.1681, 0.0442], ["Ga", 0.3336, 0.4992, 0.0451], ["Ga", 0.4974, 0.8336, 0.047], ["Ga", 0.4988, 0.3326, 0.0453], ["Ga", 0.6629, 0.6645, 0.0476], ["Ga", 0.8362, 0.0029, 0.0466], ["Ga", 0.6671, 0.1663, 0.046], ["Ga", 0.8329, 0.4951, 0.0471], ["Ga", 0.0055, 0.8382, 0.0464], ["Ga", 0.0014, 0.334, 0.0454], ["N", 0.0, 0.5, 0.0571], ["N", 0.1667, 0.8333, 0.0571], ["N", 0.0, 0.0, 0.0571], ["N", 0.1667, 0.3333, 0.0571], ["N", 0.3333, 0.6667, 0.0571], ["N", 0.3333, 0.1667, 0.0571], ["N", 0.5, 0.5, 0.0571], ["N", 0.6667, 0.8333, 0.0571], ["N", 0.5, 0.0, 0.0571], ["N", 0.6667, 0.3333, 0.0571], ["N", 0.8333, 0.6667, 0.0571], ["N", 0.8333, 0.1667, 0.0571], ["Ga", 0.0, 0.5, 0.0917], ["Ga", 0.1667, 0.8333, 0.0917], ["Ga", 0.0, 0.0, 0.0917], ["Ga", 0.1667, 0.3333, 0.0917], ["Ga", 0.3333, 0.6667, 0.0917], ["Ga", 0.3333, 0.1667, 0.0917], ["Ga", 0.5, 0.5, 0.0917], ["Ga", 0.6667, 0.8333, 0.0917], ["Ga", 0.5, 0.0, 0.0917], ["Ga", 0.6667, 0.3333, 0.0917], ["Ga", 0.8333, 0.6667, 0.0917], ["Ga", 0.8333, 0.1667, 0.0917], ["N", 0.1667, 0.6667, 0.103], ["N", 0.3333, 1.0, 0.103], ["N", 0.1667, 0.1667, 0.103], ["N", 0.3333, 0.5, 0.103], ["N", 0.5, 0.8333, 0.103], ["N", 0.5, 0.3333, 0.103], ["N", 0.6667, 0.6667, 0.103], ["N", 0.8333, 1.0, 0.103], ["N", 0.6667, 0.1667, 0.103], ["N", 0.8333, 0.5, 0.103], ["N", 0.0, 0.8333, 0.103], ["N", 1.0, 0.3333, 0.103], ["Ga", 0.1667, 0.6667, 0.1375], ["Ga", 0.3333, 1.0, 0.1375], ["Ga", 0.1667, 0.1667, 0.1375], ["Ga", 0.3333, 0.5, 0.1375], ["Ga", 0.5, 0.8333, 0.1375], ["Ga", 0.5, 0.3333, 0.1375], ["Ga", 0.6667, 0.6667, 0.1375], ["Ga", 0.8333, 1.0, 0.1375], ["Ga", 0.6667, 0.1667, 0.1375], ["Ga", 0.8333, 0.5, 0.1375], ["Ga", 0.0, 0.8333, 0.1375], ["Ga", 1.0, 0.3333, 0.1375], ["N", 0.0, 0.5, 0.1488], ["N", 0.1667, 0.8333, 0.1488], ["N", 0.0, 0.0, 0.1488], ["N", 0.1667, 0.3333, 0.1488], ["N", 0.3333, 0.6667, 0.1488], ["N", 0.3333, 0.1667, 0.1488], ["N", 0.5, 0.5, 0.1488], ["N", 0.6667, 0.8333, 0.1488], ["N", 0.5, 0.0, 0.1488], ["N", 0.6667, 0.3333, 0.1488], ["N", 0.8333, 0.6667, 0.1488], ["N", 0.8333, 0.1667, 0.1488], ["Ga", 0.0, 0.5, 0.1834], ["Ga", 0.1667, 0.8333, 0.1834], ["Ga", 0.0, 0.0, 0.1834], ["Ga", 0.1667, 0.3333, 0.1834], ["Ga", 0.3333, 0.6667, 0.1834], ["Ga", 0.3333, 0.1667, 0.1834], ["Ga", 0.5, 0.5, 0.1834], ["Ga", 0.6667, 0.8333, 0.1834], ["Ga", 0.5, 0.0, 0.1834], ["Ga", 0.6667, 0.3333, 0.1834], ["Ga", 0.8333, 0.6667, 0.1834], ["Ga", 0.8333, 0.1667, 0.1834], ["N", 0.1667, 0.6667, 0.1947], ["N", 0.3333, 1.0, 0.1947], ["N", 0.1667, 0.1667, 0.1947], ["N", 0.3333, 0.5, 0.1947], ["N", 0.5, 0.8333, 0.1947], ["N", 0.5, 0.3333, 0.1947], ["N", 0.6667, 0.6667, 0.1947], ["N", 0.8333, 1.0, 0.1947], ["N", 0.6667, 0.1667, 0.1947], ["N", 0.8333, 0.5, 0.1947], ["N", 0.0, 0.8333, 0.1947], ["N", 1.0, 0.3333, 0.1947], ["H", 0.3333, 1.0, 0.2127], ["H", 0.1667, 0.1667, 0.2127], ["H", 0.3333, 0.5, 0.2127], ["H", 0.5, 0.8333, 0.2127], ["H", 0.6667, 0.6667, 0.2127], ["H", 0.6667, 0.1667, 0.2127], ["H", 0.8333, 0.5, 0.2127], ["H", 0.0, 0.8333, 0.2127], ["H", 1.0, 0.3333, 0.2127], ["Ba", 0.559, 0.5278, 0.8245], ["Ba", 0.7467, 0.6123, 0.7116], ["O", 0.6505, 0.4837, 0.6405], ["O", 0.3634, 0.5639, 0.6342], ["Ba", 0.0642, 0.1748, 0.9426], ["O", 0.385, 0.8359, 0.5191], ["O", 0.9358, 0.7378, 0.5802], ["O", 0.1409, 0.0947, 0.6975], ["Ba", 0.6807, 0.9641, 0.9412], ["Ba", 0.3891, 0.6222, 0.5543], ["Ba", 0.7171, 0.9449, 0.8211], ["O", 0.4681, 0.4488, 0.9155], ["Ba", 0.3909, 0.6444, 0.7211], ["Ba", 0.0915, 0.3532, 0.8364], ["Ba", 0.5838, 0.6637, 0.6113], ["O", 0.5961, 0.6909, 0.8597], ["O", 0.2536, 0.4282, 0.7489], ["O", 0.7914, 0.2603, 0.8476], ["Ba", 0.1826, 0.5726, 0.6607], ["O", 0.0208, 0.3495, 0.628], ["O", 0.3794, 0.1392, 0.7487], ["O", 0.5575, 0.516, 0.9665], ["O", 0.3113, 0.781, 0.6911], ["O", 0.8262, 0.1734, 0.6794], ["Ba", 0.694, 0.2864, 0.6592], ["Y", 0.5294, 0.2299, 0.7182], ["O", 0.4824, 0.1343, 0.9215], ["O", 0.5947, 0.8521, 0.5784], ["Y", 0.4806, 0.6105, 0.9385], ["O", 0.5127, 0.992, 0.9684], ["Y", 0.8233, 0.3277, 0.948], ["O", 0.2612, 0.3729, 0.803], ["Ba", 0.9826, 0.3362, 0.5544], ["Y", 0.2152, 0.3852, 0.6074], ["O", 0.1631, 0.824, 0.9646], ["O", 0.6009, 0.2745, 0.5279], ["O", 0.8383, 0.7162, 0.5275], ["O", 0.98, 0.415, 0.8032], ["O", 0.5363, 0.2884, 0.8051], ["Ba", 0.8545, 0.6938, 0.9537], ["O", 0.7479, 0.4376, 0.9224], ["Ba", 0.0236, 0.1556, 0.6592], ["Ba", 0.0289, 0.2479, 0.7767], ["Ba", 0.684, 0.6064, 0.8917], ["O", 0.7586, 0.3881, 0.7075], ["O", 0.8484, 0.2035, 0.919], ["O", 0.9762, 0.1643, 0.7301], ["Ba", 0.285, 0.2404, 0.5507], ["O", 0.7979, 0.5528, 0.8177], ["O", 0.1755, 0.3847, 0.9658], ["Ba", 0.5733, 0.0792, 0.5555], ["Ba", 0.4174, 0.0477, 0.7904], ["O", 0.7402, 0.3038, 0.583], ["O", 0.5624, 0.0716, 0.6296], ["Ba", 0.5791, 0.9465, 0.6861], ["O", 0.1842, 0.5429, 0.584], ["O", 0.4048, 0.6882, 0.9686], ["Y", 0.8515, 0.2531, 0.7136], ["Ba", 0.188, 0.6156, 0.9457], ["Ba", 0.4235, 0.3672, 0.7718], ["Ba", 0.8782, 0.7319, 0.6443], ["Ba", 0.2264, 0.9433, 0.6742], ["O", 0.2315, 0.6046, 0.841], ["O", 0.8728, 0.9452, 0.6283], ["O", 0.5809, 0.7153, 0.7945], ["O", 0.3394, 0.0312, 0.5811], ["O", 0.6535, 0.3122, 0.9685], ["O", 0.4288, 0.4489, 0.5854], ["Y", 0.3572, 0.0042, 0.9498], ["Ba", 0.4111, 0.3883, 0.6636], ["O", 0.0841, 0.1974, 0.5812], ["O", 0.9443, 0.95, 0.9667], ["O", 0.9248, 0.8093, 0.6847], ["O", 0.0768, 0.0115, 0.528], ["O", 0.1826, 0.3654, 0.5288], ["Y", 0.2194, 0.2887, 0.7181], ["Ba", 0.0972, 0.9975, 0.6033], ["O", 0.9416, 0.8154, 0.7391], ["O", 0.5043, 0.5078, 0.5295], ["O", 0.1289, 0.7624, 0.6346], ["O", 0.8475, 0.1677, 0.9682], ["Ba", 0.8942, 0.7872, 0.783], ["O", 0.1499, 0.8193, 0.7867], ["Ba", 0.5027, 0.259, 0.607], ["O", 0.335, 0.1723, 0.9645], ["Ba", 0.8362, 0.9135, 0.5526], ["O", 0.4734, 0.1522, 0.6832], ["O", 0.6858, 0.8322, 0.714], ["O", 0.961, 0.511, 0.9682], ["Ba", 0.7045, 0.4987, 0.5534], ["O", 0.9072, 0.0055, 0.7949], ["Ba", 0.0539, 0.6606, 0.8218], ["Ba", 0.9772, 0.5408, 0.6037], ["Y", 0.9278, 0.949, 0.7135], ["Y", 0.5289, 0.3357, 0.9397], ["Ba", 0.3133, 0.6224, 0.7889], ["O", 0.3973, 0.7984, 0.7541], ["O", 0.647, 0.1075, 0.7245], ["O", 0.251, 0.2272, 0.6307], ["O", 0.0013, 0.5408, 0.5291], ["Ba", 0.0937, 0.7889, 0.5466], ["Ba", 0.6585, 0.9434, 0.7576], ["Ba", 0.2128, 0.8685, 0.7428], ["Y", 0.7518, 0.321, 0.8136], ["Ba", 0.7902, 0.1103, 0.6105], ["O", 0.6672, 0.102, 0.7952], ["Ba", 0.4088, 0.729, 0.872], ["Ba", 0.3651, 0.8572, 0.6095], ["O", 0.6976, 0.7452, 0.9279], ["Ba", 0.7032, 0.2438, 0.8896], ["O", 0.8001, 0.1081, 0.5297], ["O", 0.4664, 0.3976, 0.7148], ["O", 0.3868, 0.7056, 0.9161], ["O", 0.2111, 0.4082, 0.6895]]}, "structure_after_r2scan": {"lattice_angstrom": [[9.567, 5.524, 0.0], [-9.567, 5.524, 0.0], [0.0, 0.0, 56.647]], "sites_fractional": [["Ga", 0.9914, 0.4991, 0.4982], ["Ga", 0.1678, 0.832, 0.4899], ["Ga", 0.0124, 0.0008, 0.4982], ["Ga", 0.1648, 0.3433, 0.4981], ["Ga", 0.3379, 0.6872, 0.4949], ["Ga", 0.3349, 0.1724, 0.49], ["Ga", 0.4959, 0.5044, 0.4981], ["Ga", 0.6741, 0.8333, 0.4888], ["Ga", 0.4899, 0.9831, 0.4958], ["Ga", 0.652, 0.3195, 0.4974], ["Ga", 0.8301, 0.6661, 0.4971], ["Ga", 0.8238, 0.1547, 0.4984], ["N", 0.1624, 0.6632, 0.4833], ["N", 0.3336, 0.0029, 0.4835], ["N", 0.1677, 0.1742, 0.4845], ["N", 0.3319, 0.5114, 0.4854], ["N", 0.5098, 0.835, 0.4814], ["N", 0.4982, 0.3399, 0.4835], ["N", 0.6645, 0.6625, 0.4834], ["N", 0.8441, 1.0, 0.4846], ["N", 0.6578, 0.155, 0.485], ["N", 0.8222, 0.4934, 0.4855], ["N", 0.0005, 0.8317, 0.4838], ["N", 0.9904, 0.3295, 0.486], ["Ga", 0.1652, 0.6634, 0.449], ["Ga", 0.3348, 0.0009, 0.4483], ["Ga", 0.1649, 0.1683, 0.4497], ["Ga", 0.3333, 0.5011, 0.4508], ["Ga", 0.5002, 0.8333, 0.4479], ["Ga", 0.5024, 0.3367, 0.4493], ["Ga", 0.666, 0.6636, 0.4492], ["Ga", 0.8371, 0.003, 0.4497], ["Ga", 0.6665, 0.1657, 0.4506], ["Ga", 0.8318, 0.4988, 0.4509], ["Ga", 0.9978, 0.8329, 0.4494], ["Ga", 0.9983, 0.333, 0.4512], ["N", 0.0, 0.5, 0.4382], ["N", 0.1667, 0.8333, 0.4382], ["N", 0.0, 0.0, 0.4382], ["N", 0.1667, 0.3333, 0.4382], ["N", 0.3333, 0.6667, 0.4382], ["N", 0.3333, 0.1667, 0.4382], ["N", 0.5, 0.5, 0.4382], ["N", 0.6667, 0.8333, 0.4382], ["N", 0.5, 0.0, 0.4382], ["N", 0.6667, 0.3333, 0.4382], ["N", 0.8333, 0.6667, 0.4382], ["N", 0.8333, 0.1667, 0.4382], ["Ga", 0.0, 0.5, 0.4036], ["Ga", 0.1667, 0.8333, 0.4036], ["Ga", 0.0, 0.0, 0.4036], ["Ga", 0.1667, 0.3333, 0.4036], ["Ga", 0.3333, 0.6667, 0.4036], ["Ga", 0.3333, 0.1667, 0.4036], ["Ga", 0.5, 0.5, 0.4036], ["Ga", 0.6667, 0.8333, 0.4036], ["Ga", 0.5, 0.0, 0.4036], ["Ga", 0.6667, 0.3333, 0.4036], ["Ga", 0.8333, 0.6667, 0.4036], ["Ga", 0.8333, 0.1667, 0.4036], ["N", 0.1667, 0.6667, 0.3923], ["N", 0.3333, 1.0, 0.3923], ["N", 0.1667, 0.1667, 0.3923], ["N", 0.3333, 0.5, 0.3923], ["N", 0.5, 0.8333, 0.3923], ["N", 0.5, 0.3333, 0.3923], ["N", 0.6667, 0.6667, 0.3923], ["N", 0.8333, 1.0, 0.3923], ["N", 0.6667, 0.1667, 0.3923], ["N", 0.8333, 0.5, 0.3923], ["N", 0.0, 0.8333, 0.3923], ["N", 1.0, 0.3333, 0.3923], ["Ga", 0.1667, 0.6667, 0.3578], ["Ga", 0.3333, 1.0, 0.3578], ["Ga", 0.1667, 0.1667, 0.3578], ["Ga", 0.3333, 0.5, 0.3578], ["Ga", 0.5, 0.8333, 0.3578], ["Ga", 0.5, 0.3333, 0.3578], ["Ga", 0.6667, 0.6667, 0.3578], ["Ga", 0.8333, 1.0, 0.3578], ["Ga", 0.6667, 0.1667, 0.3578], ["Ga", 0.8333, 0.5, 0.3578], ["Ga", 0.0, 0.8333, 0.3578], ["Ga", 1.0, 0.3333, 0.3578], ["N", 0.0, 0.5, 0.3465], ["N", 0.1667, 0.8333, 0.3465], ["N", 0.0, 0.0, 0.3465], ["N", 0.1667, 0.3333, 0.3465], ["N", 0.3333, 0.6667, 0.3465], ["N", 0.3333, 0.1667, 0.3465], ["N", 0.5, 0.5, 0.3465], ["N", 0.6667, 0.8333, 0.3465], ["N", 0.5, 0.0, 0.3465], ["N", 0.6667, 0.3333, 0.3465], ["N", 0.8333, 0.6667, 0.3465], ["N", 0.8333, 0.1667, 0.3465], ["Ga", 0.0, 0.5, 0.3119], ["Ga", 0.1667, 0.8333, 0.3119], ["Ga", 0.0, 0.0, 0.3119], ["Ga", 0.1667, 0.3333, 0.3119], ["Ga", 0.3333, 0.6667, 0.3119], ["Ga", 0.3333, 0.1667, 0.3119], ["Ga", 0.5, 0.5, 0.3119], ["Ga", 0.6667, 0.8333, 0.3119], ["Ga", 0.5, 0.0, 0.3119], ["Ga", 0.6667, 0.3333, 0.3119], ["Ga", 0.8333, 0.6667, 0.3119], ["Ga", 0.8333, 0.1667, 0.3119], ["N", 0.1667, 0.6667, 0.3006], ["N", 0.3333, 1.0, 0.3006], ["N", 0.1667, 0.1667, 0.3006], ["N", 0.3333, 0.5, 0.3006], ["N", 0.5, 0.8333, 0.3006], ["N", 0.5, 0.3333, 0.3006], ["N", 0.6667, 0.6667, 0.3006], ["N", 0.8333, 1.0, 0.3006], ["N", 0.6667, 0.1667, 0.3006], ["N", 0.8333, 0.5, 0.3006], ["N", 0.0, 0.8333, 0.3006], ["N", 1.0, 0.3333, 0.3006], ["H", 0.3333, 1.0, 0.2826], ["H", 0.1667, 0.1667, 0.2826], ["H", 0.3333, 0.5, 0.2826], ["H", 0.5, 0.8333, 0.2826], ["H", 0.6667, 0.6667, 0.2826], ["H", 0.6667, 0.1667, 0.2826], ["H", 0.8333, 0.5, 0.2826], ["H", 0.0, 0.8333, 0.2826], ["H", 1.0, 0.3333, 0.2826], ["Ga", 0.9985, 0.5003, 0.9991], ["Ga", 0.1705, 0.831, 0.9971], ["Ga", 0.9972, 0.9968, 0.9977], ["Ga", 0.169, 0.3433, 0.9973], ["Ga", 0.3464, 0.6676, 0.9994], ["Ga", 0.3328, 0.1711, 0.9976], ["Ga", 0.5043, 0.5, 0.9973], ["Ga", 0.6675, 0.8374, 0.0059], ["Ga", 0.5047, 0.0027, 0.9999], ["Ga", 0.6615, 0.3282, 1.0], ["Ga", 0.8348, 0.6656, 0.0091], ["Ga", 0.8351, 0.1692, 0.999], ["N", 0.1725, 0.6662, 0.0098], ["N", 0.3328, 0.0016, 0.0099], ["N", 0.1636, 0.1681, 0.0091], ["N", 0.3404, 0.4992, 0.011], ["N", 0.5022, 0.8369, 0.0128], ["N", 0.4982, 0.3339, 0.011], ["N", 0.6671, 0.6687, 0.0119], ["N", 0.8361, 0.0024, 0.0116], ["N", 0.6691, 0.1671, 0.0119], ["N", 0.8302, 0.4962, 0.0123], ["N", 0.0051, 0.8333, 0.011], ["N", 0.001, 0.3364, 0.0111], ["Ga", 0.1677, 0.6668, 0.0447], ["Ga", 0.3333, 0.001, 0.0446], ["Ga", 0.1673, 0.1684, 0.0442], ["Ga", 0.3335, 0.4988, 0.045], ["Ga", 0.498, 0.834, 0.0467], ["Ga", 0.4989, 0.3329, 0.0451], ["Ga", 0.6632, 0.665, 0.0472], ["Ga", 0.836, 0.003, 0.0461], ["Ga", 0.6671, 0.1662, 0.0456], ["Ga", 0.833, 0.4956, 0.0467], ["Ga", 0.0051, 0.8376, 0.0461], ["Ga", 0.0009, 0.3337, 0.0451], ["N", 0.0, 0.5, 0.0571], ["N", 0.1667, 0.8333, 0.0571], ["N", 0.0, 0.0, 0.0571], ["N", 0.1667, 0.3333, 0.0571], ["N", 0.3333, 0.6667, 0.0571], ["N", 0.3333, 0.1667, 0.0571], ["N", 0.5, 0.5, 0.0571], ["N", 0.6667, 0.8333, 0.0571], ["N", 0.5, 0.0, 0.0571], ["N", 0.6667, 0.3333, 0.0571], ["N", 0.8333, 0.6667, 0.0571], ["N", 0.8333, 0.1667, 0.0571], ["Ga", 0.0, 0.5, 0.0917], ["Ga", 0.1667, 0.8333, 0.0917], ["Ga", 0.0, 0.0, 0.0917], ["Ga", 0.1667, 0.3333, 0.0917], ["Ga", 0.3333, 0.6667, 0.0917], ["Ga", 0.3333, 0.1667, 0.0917], ["Ga", 0.5, 0.5, 0.0917], ["Ga", 0.6667, 0.8333, 0.0917], ["Ga", 0.5, 0.0, 0.0917], ["Ga", 0.6667, 0.3333, 0.0917], ["Ga", 0.8333, 0.6667, 0.0917], ["Ga", 0.8333, 0.1667, 0.0917], ["N", 0.1667, 0.6667, 0.103], ["N", 0.3333, 1.0, 0.103], ["N", 0.1667, 0.1667, 0.103], ["N", 0.3333, 0.5, 0.103], ["N", 0.5, 0.8333, 0.103], ["N", 0.5, 0.3333, 0.103], ["N", 0.6667, 0.6667, 0.103], ["N", 0.8333, 1.0, 0.103], ["N", 0.6667, 0.1667, 0.103], ["N", 0.8333, 0.5, 0.103], ["N", 0.0, 0.8333, 0.103], ["N", 1.0, 0.3333, 0.103], ["Ga", 0.1667, 0.6667, 0.1375], ["Ga", 0.3333, 1.0, 0.1375], ["Ga", 0.1667, 0.1667, 0.1375], ["Ga", 0.3333, 0.5, 0.1375], ["Ga", 0.5, 0.8333, 0.1375], ["Ga", 0.5, 0.3333, 0.1375], ["Ga", 0.6667, 0.6667, 0.1375], ["Ga", 0.8333, 1.0, 0.1375], ["Ga", 0.6667, 0.1667, 0.1375], ["Ga", 0.8333, 0.5, 0.1375], ["Ga", 0.0, 0.8333, 0.1375], ["Ga", 1.0, 0.3333, 0.1375], ["N", 0.0, 0.5, 0.1488], ["N", 0.1667, 0.8333, 0.1488], ["N", 0.0, 0.0, 0.1488], ["N", 0.1667, 0.3333, 0.1488], ["N", 0.3333, 0.6667, 0.1488], ["N", 0.3333, 0.1667, 0.1488], ["N", 0.5, 0.5, 0.1488], ["N", 0.6667, 0.8333, 0.1488], ["N", 0.5, 0.0, 0.1488], ["N", 0.6667, 0.3333, 0.1488], ["N", 0.8333, 0.6667, 0.1488], ["N", 0.8333, 0.1667, 0.1488], ["Ga", 0.0, 0.5, 0.1834], ["Ga", 0.1667, 0.8333, 0.1834], ["Ga", 0.0, 0.0, 0.1834], ["Ga", 0.1667, 0.3333, 0.1834], ["Ga", 0.3333, 0.6667, 0.1834], ["Ga", 0.3333, 0.1667, 0.1834], ["Ga", 0.5, 0.5, 0.1834], ["Ga", 0.6667, 0.8333, 0.1834], ["Ga", 0.5, 0.0, 0.1834], ["Ga", 0.6667, 0.3333, 0.1834], ["Ga", 0.8333, 0.6667, 0.1834], ["Ga", 0.8333, 0.1667, 0.1834], ["N", 0.1667, 0.6667, 0.1947], ["N", 0.3333, 1.0, 0.1947], ["N", 0.1667, 0.1667, 0.1947], ["N", 0.3333, 0.5, 0.1947], ["N", 0.5, 0.8333, 0.1947], ["N", 0.5, 0.3333, 0.1947], ["N", 0.6667, 0.6667, 0.1947], ["N", 0.8333, 1.0, 0.1947], ["N", 0.6667, 0.1667, 0.1947], ["N", 0.8333, 0.5, 0.1947], ["N", 0.0, 0.8333, 0.1947], ["N", 1.0, 0.3333, 0.1947], ["H", 0.3333, 1.0, 0.2127], ["H", 0.1667, 0.1667, 0.2127], ["H", 0.3333, 0.5, 0.2127], ["H", 0.5, 0.8333, 0.2127], ["H", 0.6667, 0.6667, 0.2127], ["H", 0.6667, 0.1667, 0.2127], ["H", 0.8333, 0.5, 0.2127], ["H", 0.0, 0.8333, 0.2127], ["H", 1.0, 0.3333, 0.2127], ["Ba", 0.5592, 0.534, 0.8235], ["Ba", 0.7152, 0.5869, 0.721], ["O", 0.6172, 0.4648, 0.639], ["O", 0.3338, 0.5439, 0.6353], ["Ba", 0.0466, 0.1722, 0.9419], ["O", 0.3735, 0.8357, 0.5187], ["O", 0.9067, 0.7267, 0.5802], ["O", 0.0958, 0.07, 0.6978], ["Ba", 0.662, 0.9736, 0.9354], ["Ba", 0.3633, 0.6056, 0.5558], ["Ba", 0.7109, 0.9633, 0.8256], ["O", 0.4709, 0.4619, 0.9158], ["Ba", 0.3514, 0.6149, 0.7232], ["Ba", 0.0985, 0.332, 0.836], ["Ba", 0.5584, 0.6428, 0.6126], ["O", 0.595, 0.7051, 0.8596], ["O", 0.2078, 0.4007, 0.75], ["O", 0.7213, 0.1855, 0.8473], ["Ba", 0.1521, 0.555, 0.6622], ["O", 0.9911, 0.3347, 0.6288], ["O", 0.3407, 0.1057, 0.7492], ["O", 0.5635, 0.5234, 0.9666], ["O", 0.2757, 0.7542, 0.6932], ["O", 0.785, 0.1504, 0.6809], ["Ba", 0.6597, 0.2662, 0.6611], ["Y", 0.4888, 0.203, 0.7189], ["O", 0.4932, 0.1449, 0.9219], ["O", 0.5819, 0.8502, 0.5791], ["Y", 0.4976, 0.6278, 0.9385], ["O", 0.5077, 0.9898, 0.9682], ["Y", 0.8221, 0.3337, 0.9471], ["O", 0.278, 0.3935, 0.8063], ["Ba", 0.962, 0.3252, 0.5551], ["Y", 0.1863, 0.3688, 0.6087], ["O", 0.1679, 0.8252, 0.9643], ["O", 0.582, 0.2615, 0.5268], ["O", 0.8292, 0.7082, 0.5276], ["O", 0.9642, 0.4082, 0.8079], ["O", 0.5412, 0.2969, 0.8009], ["Ba", 0.8659, 0.7023, 0.9519], ["O", 0.7508, 0.4547, 0.9236], ["Ba", 0.9925, 0.1471, 0.661], ["Ba", 0.9803, 0.242, 0.7776], ["Ba", 0.6875, 0.6177, 0.8893], ["O", 0.7172, 0.3619, 0.7098], ["O", 0.8501, 0.2177, 0.9177], ["O", 0.9324, 0.1368, 0.7318], ["Ba", 0.2571, 0.2213, 0.5534], ["O", 0.7814, 0.521, 0.8323], ["O", 0.1699, 0.3796, 0.9659], ["Ba", 0.5528, 0.0658, 0.5565], ["Ba", 0.421, 0.0437, 0.7885], ["O", 0.7179, 0.294, 0.5818], ["O", 0.5367, 0.0638, 0.6284], ["Ba", 0.5443, 0.918, 0.6884], ["O", 0.1537, 0.5267, 0.5849], ["O", 0.4072, 0.6844, 0.9694], ["Y", 0.8092, 0.2263, 0.7153], ["Ba", 0.1962, 0.6163, 0.9453], ["Ba", 0.3832, 0.338, 0.7715], ["Ba", 0.8411, 0.7076, 0.6506], ["Ba", 0.1871, 0.9161, 0.6774], ["O", 0.2204, 0.5968, 0.8444], ["O", 0.8437, 0.9227, 0.6323], ["O", 0.5936, 0.7352, 0.7953], ["O", 0.3082, 0.0086, 0.5808], ["O", 0.6529, 0.3127, 0.9684], ["O", 0.3941, 0.4346, 0.5858], ["Y", 0.3586, 0.0099, 0.9492], ["Ba", 0.3789, 0.366, 0.6654], ["O", 0.0504, 0.1742, 0.5821], ["O", 0.958, 0.9561, 0.9668], ["O", 0.8926, 0.7598, 0.6921], ["O", 0.0671, 0.0039, 0.5284], ["O", 0.1705, 0.358, 0.5296], ["Y", 0.1765, 0.2615, 0.7194], ["Ba", 0.0647, 0.9742, 0.6069], ["O", 0.9109, 0.8176, 0.746], ["O", 0.4976, 0.5127, 0.5296], ["O", 0.0941, 0.7494, 0.6362], ["O", 0.8388, 0.1662, 0.9672], ["Ba", 0.9133, 0.8338, 0.79], ["O", 0.1436, 0.8201, 0.7908], ["Ba", 0.4786, 0.2464, 0.6076], ["O", 0.3408, 0.1773, 0.9648], ["Ba", 0.8188, 0.9024, 0.5542], ["O", 0.4338, 0.1328, 0.6834], ["O", 0.6534, 0.8032, 0.7153], ["O", 0.9659, 0.5137, 0.9678], ["Ba", 0.6884, 0.4898, 0.5536], ["O", 0.9416, 0.0537, 0.8069], ["Ba", 0.0404, 0.6462, 0.8263], ["Ba", 0.9464, 0.5239, 0.6054], ["Y", 0.8924, 0.9235, 0.7159], ["Y", 0.5322, 0.3463, 0.9397], ["Ba", 0.3097, 0.6263, 0.7933], ["O", 0.3716, 0.7778, 0.7564], ["O", 0.6047, 0.079, 0.725], ["O", 0.2208, 0.2134, 0.6311], ["O", 0.9969, 0.5362, 0.5292], ["Ba", 0.0784, 0.7818, 0.5488], ["Ba", 0.6341, 0.9139, 0.7583], ["Ba", 0.1763, 0.8365, 0.7461], ["Y", 0.7344, 0.3086, 0.8162], ["Ba", 0.7626, 0.0866, 0.6113], ["O", 0.68, 0.1105, 0.793], ["Ba", 0.4054, 0.7368, 0.8724], ["Ba", 0.3361, 0.8445, 0.6108], ["O", 0.7107, 0.7623, 0.9274], ["Ba", 0.7036, 0.2587, 0.8873], ["O", 0.7831, 0.0966, 0.529], ["O", 0.4234, 0.3694, 0.7175], ["O", 0.4124, 0.7443, 0.9185], ["O", 0.1741, 0.383, 0.6904]]}, "definitions": "The barrier for holes is the channel's valence edge less the insulator's, and that for electrons is the insulator's conduction edge less the channel's. By our own rule, the glass's valence edge passes over one filled level for every 20 anions, which in oxides usually puts it 0.2 to 0.7 eV under the highest, and with nitrogen can put it further. Its conduction edge passes over up to as many empty levels that are spread over fewer than ten atoms.", "run_times": ["r²SCAN and HSE06 on the channel's crystal (4 atoms): 11 s on 16 vCPUs (Intel Xeon).", "melt, quench and vibrations of the glass with PET-MAD, 6 runs (84 atoms): 1,145 to 1,856 s each on 4 vCPUs (AMD EPYC).", "r²SCAN relaxation of the glass in the DFT code, 6 runs (84 atoms): 411 to 966 s each on 16 vCPUs (Intel Xeon).", "levels of the glass in the DFT code, once with HSE06 and twice with dielectric-dependent PBE0, 6 runs (84 atoms): 288 to 1,102 s each on 16 vCPUs (Intel Xeon).", "melt and quench of the insulator on the channel with PET-MAD, 10 runs (282 atoms): 935 to 1,796 s each on 16 vCPUs (AMD EPYC, Intel Xeon).", "r²SCAN relaxation of the stack in the DFT code, 10 runs (372 atoms): 709 to 2,861 s each on 16 vCPUs (Intel Xeon)."]}